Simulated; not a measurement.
{"formula": "Sc2HfAgN", "space_group": "P4/mmm", "property": "relaxed structure and formation energy", "method": {"name": "r²SCAN", "program": "dft", "known_error": "On compounds other than oxides and halides in our tests, it missed measured formation enthalpies by 0.06 eV per atom and volumes by 1.6% on average. Its competing phases and elements may have used any of our builds. Put on one zero, their energies agreed within 0.13 meV per atom in nine of ten, but about one magnetic run in fifty ended in another state."}, "notes": ["A learned potential took the relaxation's first steps, and DFT finished it. No distortion of lower symmetry was looked for, except any that an order of spins or orbitals brings, so the crystal may be unstable against one.", "The values with spin–orbit coupling rest on a further run, with no atom moved. All the others leave it out.", "The hull is built from a list of measured and predicted phases of these elements, in the same method. Most of those were relaxed by a learned potential and then loosely by DFT, which in a few left the potential's cell as it was.", "In our tests the cohesive energies of 22 transition metals missed by 0.4 eV per atom on average, and a compound carries its elements' errors in proportion.", "The states at the Fermi level are averaged over about 0.1 eV.", "Our list of phases has no other structure of this formula, so none was compared."], "structure": {"cell": {"a": 4.4, "c": 4.414}, "sites": [["Sc", "2e", 0, 0.5, 0.5], ["Hf", "1a", 0, 0, 0], ["Ag", "1c", 0.5, 0.5, 0], ["N", "1b", 0, 0, 0.5]], "relaxed_in": "r²SCAN", "before_relaxation": {"source": "a calculated one from the Alexandria database", "space_group": "P4/mmm", "cell": {"a": 4.43, "c": 4.422}, "sites": [["Sc", "2e", 0, 0.5, 0.5], ["Hf", "1a", 0, 0, 0], ["Ag", "1c", 0.5, 0.5, 0], ["N", "1b", 0, 0, 0.5]]}}, "values": {"formation_energy_eV_per_atom": -0.923, "energy_above_hull_meV_per_atom": 68, "cohesive_energy_eV_per_atom": 5.34, "band_gap_eV": 0.0, "states_at_fermi_level_per_eV_per_atom": 0.7, "unenhanced_sommerfeld_coefficient_mJ_per_K2_per_mol_of_atoms": 1.64, "density_g_per_cm3": 7.58, "volume_Å3_per_atom": 17.09, "magnetic_order": "none", "formation_energy_with_spin_orbit_eV_per_atom": -0.926, "band_gap_with_spin_orbit_eV": 0.0, "states_at_fermi_level_with_spin_orbit_per_eV_per_atom": 0.63, "dimensions_of_bonding": 3, "is_polar": false, "nearest_neighbours_Å": {"Sc–N": 2.2, "Hf–N": 2.21, "Hf–Ag": 3.11}, "neighbours": {"Sc": "2 N at 2.20 Å (180° apart), 4 Sc at 3.11 Å, 4 Hf at 3.12 Å and 4 Ag at 3.12 Å", "Hf": "2 N at 2.21 Å (180° apart), 4 Ag at 3.11 Å and 8 Sc at 3.12 Å", "Ag": "4 Hf at 3.11 Å and 8 Sc at 3.12 Å [cuboctahedron]", "N": "4 Sc at 2.20 Å and 2 Hf at 2.21 Å [NSc₄Hf₂ octahedron]"}, "lowest_mixture_of_other_formulas": [{"formula": "ScAg", "space_group": "Pm-3m", "share_of_atoms": 0.3, "formation_energy_eV_per_atom": -0.266, "structure_is_from": "the Materials Project"}, {"formula": "Sc3AgN", "space_group": "C2/m", "share_of_atoms": 0.25, "formation_energy_eV_per_atom": -1.024, "structure_is_from": "OQMD"}, {"formula": "Sc5HfN6", "space_group": "C2/m", "share_of_atoms": 0.24, "formation_energy_eV_per_atom": -2.196, "structure_is_from": "Alexandria"}, {"formula": "Hf6N", "space_group": "P-31c", "share_of_atoms": 0.21, "formation_energy_eV_per_atom": -0.611, "structure_is_from": "OQMD"}], "energy_above_that_mixture_meV_per_atom": 68}, "notes_on_the_results": {"notes": ["The formation energy is relative to hcp Sc (ferromagnetic in r²SCAN, unlike the real metal; the moments lower that metal by about 40 meV per Sc atom), hcp Hf, fcc Ag and N₂ molecules.", "No lower state came from starting with parallel or opposed spins."]}, "run_times": {"relaxation_and_ground_state": ["The learned potential PET-MAD, first guess at the structure, which DFT may not use (5 atoms): 16 s on 4 vCPUs (AMD EPYC).", "r²SCAN single point, 13 runs: from 4 s (5 atoms, 392 k-points, light settings) to 14 s (10 atoms, 180 k-points, spin-polarised, light settings) on 4 vCPUs (AMD EPYC), summing to 1.8 min.", "r²SCAN relaxation (5 atoms, 432 k-points, 5 steps): 8 s on 4 vCPUs (AMD EPYC).", "r²SCAN single point with band energies (5 atoms, 500 k-points, bands at 249 k-points): 9 s on 4 vCPUs (AMD EPYC).", "r²SCAN single point with density of states (5 atoms, 250 k-points, 2,000-point k-mesh for the density of states): 6 s on 4 vCPUs (AMD EPYC).", "r²SCAN+SOC single point with density of states (5 atoms, 250 k-points, 2,000-point k-mesh for the density of states): 11 s on 16 vCPUs (Intel Xeon).", "Together these used 13 vCPU-minutes."]}}